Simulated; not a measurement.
{"formula": "Cu2HgSiTe3S", "space_group": "Cm", "property": "point defect", "of": {"defect": "Co on Cu's site"}, "method": {"name": "HSE06 supercell at one k-point, with the atoms held where r²SCAN+rVV10 left them after a search in PBEsol, and corrected for its size", "program": "VASP 6.6.1, with our DFT code for the band gap and the permittivities, our DFT code for the step to the valence-band top, and pydefect 0.10.1 for the correction", "known_error": "Twelve levels of V to Ni in five semiconductors, none an oxide or halide, lay 0.2 eV too near the valence band on average and up to 0.75. Any check of this hybrid's levels against measurement, here or in the notes, used r²SCAN's step from the supercell's highest filled level to the valence-band top. None was repeated with the hybrid's own step, which is used here. That step is calculated in our DFT code, and is taken to be the same in VASP."}, "notes": ["Where Co has a partly filled d or f shell, its levels are less sure, since its structures and spins come from semilocal functionals, and a hybrid too can misplace such a shell.", "Only the nearest neighbours are listed, so longer bonds may be left out.", "The remaining notes are on the crystal's structure and ground state.", "r²SCAN+rVV10 puts Cu's and Ag's filled d levels too high, so such a compound's gap is typically 0.6 to 1.1 eV too narrow, and can close."], "caution": "Some of these results are doubtful; see the notes after them.", "values": {"host_band_gap_eV": 0.79, "stable_charges": [1, 0], "transition_levels": [{"charges": "+1/0", "above_valence_band_eV": 0.4, "below_conduction_band_eV": 0.38}]}, "structure": {"cell": {"a": 8.411, "b": 8.466, "c": 7.002, "beta": 125.91}, "sites": [["Cu", "4b", 0, 0.2233, 0], ["Hg", "2a", 0.5018, 0, 0.4775], ["Si", "2a", 0.0093, 0, 0.455], ["Te", "2a", 0.6353, 0, 0.1895], ["Te", "4b", 0.1296, 0.2261, 0.7465], ["S", "2a", 0.0992, 0, 0.2227]], "relaxed_in": "r²SCAN+rVV10", "starting_structure": "a calculated one from the Open Quantum Materials Database"}, "ground_state": {"method": "r²SCAN+rVV10", "program": "our DFT code", "energy_above_hull_meV_per_atom": 45, "magnetic_order": "none"}, "notes_on_the_results": {"notes": ["Charges from +4 to −2 were calculated, in a supercell of 48 atoms whose images lie 11.0 Å apart. There, at one mean-value k-point, away from Γ, VASP relaxed 37 defect structures with PBEsol, and then, with r²SCAN+rVV10, the best at each charge that the defect held. A relaxation stops, often at its first step in the second functional, once it is predicted to gain under 4 meV more in the first or 8 meV in the second, and that gain is counted. One that runs out of steps may have up to 50 meV left. The size correction (after Kumagai and Oba) uses a static permittivity of 12.1 to 16.6 by axis, from our DFT code's perturbation theory with r²SCAN. That functional gives this crystal a direct gap of only 0.38 eV, so the permittivity is a rough one, from a coarse k-mesh that avoids the points of high symmetry.", "VASP then ran HSE06 on four of the defect's structures and on the perfect cell, with the atoms held. Those are the states that were stable in r²SCAN or might become so, with any other spin that lay lowest in PBEsol but that neither of the two could hold, and the hybrid hasn't tested any other charge. The valence-band top is the perfect cell's highest level, moved by HSE06's own step from its k-point to the true top, and the gap of 0.8 eV is HSE06's by our DFT code. These values leave out spin–orbit coupling, which narrows the ground state's gap by 0.06 eV. The step from the perfect cell's highest filled level to the valence-band top is 0.44 eV, by two HSE06 runs in our DFT code on r²SCAN+rVV10's structures: the perfect supercell at its one k-point, and the crystal's own cell on a k-mesh. Having only one k-point shifts that level, usually downwards through the exact exchange, and counting the step from it cancels that error.", "As the Fermi level rises through the gap, the defect's charge goes from +1 to 0. (+1/0) lies 0.40 eV above the valence-band top and 0.38 eV below the conduction-band bottom. No negative state was found to be stable in the gap.", "Counting from the valence-band top, the study from r²SCAN+rVV10's energies, in the same gap, has (+1/0) at 0.37 eV.", "At a charge of +1, with three unpaired electrons and 91% of the atoms' spin on one Co, it has 1 S at 2.27 Å and 3 Te at 2.59 Å, where Cu had 1 S at 2.27 Å and 3 Te at 2.56 to 2.60 Å. At a charge of 0, with two unpaired electrons and 97% of the atoms' spin on one Co, it has 1 S at 2.24 Å and 3 Te at 2.58 Å, where Cu had 1 S at 2.27 Å and 3 Te at 2.56 to 2.60 Å.", "In HSE06 some of the charge is in a band at a charge of +4 and +2, so those are left out."]}, "run_times": {"this_property": ["Our DFT code, r²SCAN single point, 2 runs (8 atoms): 10 s (48 k-points) and 29 s (200 k-points) on 4 vCPUs (AMD EPYC).", "Our DFT code, r²SCAN single point with band energies (8 atoms, 120 k-points, bands at 172 k-points): 16 s on 16 vCPUs (AMD EPYC).", "Our DFT code, r²SCAN single point with band energies (8 atoms, 120 k-points, bands at 10 k-points): 18 s on 4 vCPUs (AMD EPYC).", "Our DFT code, HSE06 single point with band energies, 2 runs (8 atoms, 75 k-points): 2.0 min (bands at 2 k-points) and 2.6 min (bands at 5 k-points) on 16 vCPUs (AMD EPYC).", "Our DFT code, HSE06 single point (8 atoms, 75 k-points): 38 s on 16 vCPUs (AMD EPYC).", "Our DFT code, r²SCAN single point with band energies (8 atoms, 100 k-points, bands at 4 k-points): 21 s on 4 vCPUs (Intel Xeon Platinum 8488C).", "Our DFT code, r²SCAN DFPT permittivity and Born charges with their ground state (8 atoms, 45 k-points): 9.5 min on 4 vCPUs (Intel Xeon 6975P-C).", "Our DFT code, r²SCAN DFPT Γ-point phonons with their ground state (8 atoms, 45 k-points): 36 min on 4 vCPUs (AMD EPYC 9R45).", "pydefect, finite-size charge corrections, 40 runs: 2 to 3 s each on 4 vCPUs, summing to 95 s.", "Our DFT code, HSE06 single point of the perfect supercell for the step to the valence-band top (48 atoms, 1 k-point): 17 s on 16 vCPUs (Intel Xeon).", "Our DFT code, HSE06 single point with band edges for the step to the valence-band top (8 atoms, 125 k-points): 43 s on 16 vCPUs (Intel Xeon).", "Its runs, timed or not, include those on the perfect crystal, and the semilocal search for the defect's structures."]}}